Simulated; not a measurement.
{"formula": "CaLaCoNbO6", "space_group": "Pc", "property": "lattice thermal conductivity", "of": {"temperature_K": 600}, "method": {"name": "the phonons' Boltzmann equation with three-phonon, four-phonon and isotope scattering but none by spins, and wave-like tunnelling between branches, on forces from r²SCAN+U", "program": "The DFT code, phono3py 4.13 and FourPhonon 1.3, with our own scripts for the force constants", "known_error": "In our test of r²SCAN near 300 K on 7 crystals with such strongly damped phonons, it was typically a factor of 1.4 from the measured value, and mostly too low. None of those was a metal or a magnet, or held hydrogen."}, "notes": ["The crystal is taken as perfectly ordered, and any mixing of its elements on one kind of site, as in a solid solution, would usually lower the conductivity, and greatly if their masses differ widely.", "The conductivity is a mean over directions, for the perfect lattice as it is at 0 K, whether or not that survives to this temperature.", "The force constants were fitted to the forces in 70 randomly displaced supercells, with Born charges found by perturbation theory with PBEsol+U, on the crystal as relaxed in that, with a U of 3.32 eV on Co.", "The forces are those of the antiferromagnetic state that was calculated, at 0 K. Heat that the spins carry is left out, and so is their scattering of phonons. That scattering would lower the lattice's part, above all where the spins are disordered. In our test at 300 K, MnF₂, MnO and MnTe, and NiO and Fe₂O₃ with a U, came out at 0.7 to 1.4 times their measured conductivities, but Cr₂O₃ at 3.4 times.", "The strongest bonds set the cubic forces' share, which says little of a loosely held atom.", "The carriers' medians are weighted by the heat that each mode carries, and that of the free path needn't be the product of the other two. These medians follow whichever modes still carry the heat, so more scattering can raise them.", "Branches are counted from the lowest at each wavevector.", "The phonons' mesh has 315 wavevectors, and a listed mode's share of the heat is that of all its equivalent wavevectors together. The modes nearest Γ also stand for the longer waves that the mesh misses, so their shares, and those of the lowest frequencies, depend on the mesh.", "Tunnelling between branches is in the conductivity, and is left out of the shares of the heat and of the medians.", "The heat capacity and the diffusivity too are the vibrations' alone.", "Wavevectors q are in the reciprocal axes of the conventional cell.", "The remaining notes are on the crystal's structure and ground state.", "In our tests on oxides, the gap in r²SCAN with a U missed measured ones by 0.5 eV on average, and was about as often too wide as too narrow.", "r²SCAN+U can choose the wrong magnetic order, or give one to a crystal that really has none."], "caution": "Some of these results are doubtful; see the notes after them.", "structure": {"cell": {"a": 5.535, "b": 5.682, "c": 9.631, "beta": 124.93}, "sites": [["Ca", "2a", 0, 0.1965, 0], ["La", "2a", 0.4733, 0.2961, 0.4967], ["Co", "2a", 0.2339, 0.2513, 0.7484], ["Nb", "2a", 0.7329, 0.2464, 0.2465], ["O", "2a", 0.0649, 0.0468, 0.2926], ["O", "2a", 0.3978, 0.4435, 0.2018], ["O", "2a", 0.4852, 0.0361, 0.6982], ["O", "2a", 0.5884, 0.2768, 0.0056], ["O", "2a", 0.8895, 0.2168, 0.4907], ["O", "2a", 0.9784, 0.4652, 0.8007]], "relaxed_in": "r²SCAN+U (U = 2.3 eV on Co)", "starting_structure": "a calculated one from the Materials Project"}, "values": {"conductivity_W_per_m_K": 1.8, "conductivity_by_axis_W_per_m_K": {"a": 1.9, "b": 1.7, "c": 1.9}, "isotopically_pure_conductivity_W_per_m_K": 1.8, "conductivity_in_100_nm_grains_W_per_m_K": 1.6, "conductivity_by_axis_within_one_100_nm_grain_W_per_m_K": {"a": 1.7, "b": 1.5, "c": 1.6}, "frequency_below_which_heat_is_carried_in_100_nm_grains_cm-1": {"50%": 55, "90%": 270}, "percent_of_heat_by_the_lowest_three_branches_in_100_nm_grains": 71, "lattice_thermal_diffusivity_mm2_per_s": 0.58, "isochoric_heat_capacity_MJ_per_m3_K": 3.14, "heat_carriers": {"median_free_path_nm": 15, "median_speed_km_per_s": 3.1, "median_lifetime_ps": 4.4, "percent_of_heat_capacity_that_carries_half_the_heat": 0.28}, "frequency_below_which_heat_is_carried_cm-1": {"50%": 53, "90%": 218}, "percent_of_heat_by_frequency_cm-1": {"0 to 50": 37, "50 to 100": 44, "100 to 150": 3, "150 to 200": 5, "200 to 250": 3, "250 to 300": 2, "300 to 350": 1, "350 to 400": 2, "over 400": 4}, "percent_of_heat_by_branch": {"1": 23, "2": 29, "3": 24, "4": 2, "5": 3, "6": 1, "7 to 60": 18}, "modes_that_carry_the_most_heat": [{"branch": 3, "at": "q = (1/9, 0, −1/5)", "equivalent_wavevectors": 2, "frequency_cm-1": 50, "speed_km_per_s": 6.3, "lifetime_ps": 8.5, "percent_of_heat": 5.5}, {"branch": 3, "at": "q = (1/9, 0, 0)", "equivalent_wavevectors": 2, "frequency_cm-1": 54, "speed_km_per_s": 6.3, "lifetime_ps": 6.9, "percent_of_heat": 4.7}, {"branch": 2, "at": "q = (0, 1/7, 0)", "equivalent_wavevectors": 2, "frequency_cm-1": 32, "speed_km_per_s": 3.7, "lifetime_ps": 15, "percent_of_heat": 4.0}, {"branch": 3, "at": "q = (0, 1/7, 0)", "equivalent_wavevectors": 2, "frequency_cm-1": 52, "speed_km_per_s": 5.5, "lifetime_ps": 5.3, "percent_of_heat": 3.2}, {"branch": 1, "at": "q = (0, 0, 1/5)", "equivalent_wavevectors": 2, "frequency_cm-1": 29, "speed_km_per_s": 3.3, "lifetime_ps": 16, "percent_of_heat": 3.0}, {"branch": 2, "at": "q = (0, 0, 1/5)", "equivalent_wavevectors": 2, "frequency_cm-1": 33, "speed_km_per_s": 3.7, "lifetime_ps": 12, "percent_of_heat": 2.9}, {"branch": 2, "at": "q = (1/9, 0, −1/5)", "equivalent_wavevectors": 2, "frequency_cm-1": 25, "speed_km_per_s": 3.2, "lifetime_ps": 17, "percent_of_heat": 2.9}, {"branch": 3, "at": "q = (1/9, 1/7, −1/5)", "equivalent_wavevectors": 4, "frequency_cm-1": 71, "speed_km_per_s": 5.5, "lifetime_ps": 3.0, "percent_of_heat": 2.9}], "heat_capacity_weighted_anharmonic_linewidth_percent_of_frequency": 7.0, "cubic_forces_at_classical_thermal_displacements_percent_of_harmonic": 21, "four_phonon_percent_of_heat_carrying_phonons_scattering": 12, "tunnelling_percent_of_conductivity": 41}, "ground_state": {"method": "r²SCAN+U", "program": "dft", "energy_above_hull_meV_per_atom": 0, "magnetic_order": "antiferromagnetic"}, "notes_on_the_results": {"notes": ["The conductivity would be 9% higher without four-phonon scattering, and unchanged in the relaxation-time approximation.", "Our own correction for the longest sound waves, which phono3py's mesh samples poorly, gives 13% of the conductivity.", "The grains' walls are taken to scatter every phonon. The conductivity in grains includes 0.75 W/(m K) of tunnelling, which was calculated again with the walls' scattering added to the modes' widths. The values by axis within one grain include tunnelling.", "Tunnelling isn't calculated again for the mean values without four-phonon scattering and with one isotope of each element, but is held at 0.75 W/(m K).", "By the fitted force constants, the lowest optical mode at Γ is 83 cm⁻¹, moving the atoms mostly along a, with 59% of its kinetic energy on La and 25% on Nb; and the lowest mode of the waves that double the cell, at q = (0, 0, 1/2), is 65 cm⁻¹, moving the atoms mostly along a, with 44% of its kinetic energy on La, 22% on Nb and 18% on O. A mode can be low because its atoms are heavy, so these shares needn't show which atom is held most loosely.", "At 600 K its phonons are strongly damped. Heat then also shifts their frequencies, which is left out, and can change the value by a third or more.", "A separate calculation of its harmonic spectrum, by frozen waves, found no imaginary mode at its own wavevectors."]}, "run_times": {"this_property": ["Drawing of randomly displaced supercells: 4 s on 4 vCPUs (AMD EPYC).", "r²SCAN+U single point, 48 runs (spin-polarised): from 86 s (120 atoms, 3 k-points) to 31 min (160 atoms, 4 k-points) on 16 vCPUs, summing to 5.8 h.", "r²SCAN+U single point, 14 runs (spin-polarised): from 6 s (120 atoms, 4 k-points) to 17 s (160 atoms, 4 k-points) on one H100 GPU, summing to 2.3 min.", "r²SCAN+U single point, 12 runs (spin-polarised): from 3.1 min (120 atoms, 4 k-points) to 16 min (120 atoms, 3 k-points) on 4 vCPUs, summing to 95 min.", "PBEsol+U single point, 2 runs (40 atoms, spin-polarised): 70 s (16 k-points) and 2.2 min (80 k-points) on 4 vCPUs (Intel Xeon).", "PBEsol+U single point (40 atoms, 16 k-points, spin-polarised): 9 s on 16 vCPUs (AMD EPYC).", "PBEsol+U search for the lowest filling of the orbitals (40 atoms, 9 k-points, spin-polarised, light settings): 21 min on 4 vCPUs (AMD EPYC 7R43).", "PBEsol+U relaxation (40 atoms, 16 k-points, spin-polarised, 6 steps): 6 s on one H100 GPU.", "PBEsol+U single point with band energies (40 atoms, 80 k-points, bands at 62 k-points, spin-polarised): 7 s on one H100 GPU.", "PBEsol+U single point with band energies (40 atoms, 80 k-points, bands at 44 k-points, spin-polarised): 3.0 min on 16 vCPUs (Intel Xeon).", "PBEsol+U DFPT permittivity and Born charges with their ground state (40 atoms, 32 k-points, 128-point k-mesh for the field's response in a reduced basis, spin-polarised): 13 min on 32 vCPUs (Intel Xeon).", "phono3py and FourPhonon, phonon Boltzmann transport with three-phonon scattering and randomly sampled four-phonon processes, after a fit of force constants to given forces (20 atoms, 315 three-phonon q-points): 14 min on 16 vCPUs (Intel Xeon).", "Together these used 112 vCPU-hours and 2.5 min of an H100."]}}